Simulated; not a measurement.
{"material": "amorphous B₀.₈Ta₀.₂O₁.₇ on Ga₂AsP", "family": "amorphous insulators on silicon, germanium and other cubic channels", "design": {"channel": "Ga2AsP", "host": "B", "guest": "Ta", "share": 0.2, "nitrogen": 0}, "what": "one periodic stack of amorphous B₀.₈Ta₀.₂O₁.₇ and Ga₂AsP(001), with two interfaces", "formula": "Ga48Ta11As20B43O104P20", "method": "A stack is periodic, with two abrupt interfaces on Ga₂AsP(001), and has no native oxide, interlayer, hydrogen or fixed charge. Both of the channel's faces end in Ga. The insulator has just enough extra anions to take the electrons of the faces' cut bonds. The channel is an unstrained, ordered cell of eight atoms, and not a random alloy. The insulator was melted and quenched between the faces by the learned potential PET-MAD, with every mass set to 25 u, under restraints that keep the channel whole, its back bonds free of anions, the anions apart and the film unpolarised. Then r²SCAN relaxed it for up to about eight steps at one k-point, with the channel's inner planes held, and lined up the two sides by the potentials at their atoms. The insulator's edges are medians over 6 cells of the glass alone, which PET-MAD quenched and r²SCAN relaxed. They are from PBE0 with 1/ε∞ of exact exchange, in one snapshot of PET-MAD's zero-point and 300 K vibrations. The channel's edges are HSE06's at r²SCAN's lattice, with the valence edge raised as spin–orbit coupling raises r²SCAN's. The code is our DFT code, but for the channel's lattice and spin–orbit shift and the glass's ε∞, which are VASP's.", "check_against_measurements": {"summary": "This method failed its check, against internal photoemission from one group on 12 channels and photoemission from seven groups on silicon. Between channels, a change in the insulator's conduction edge over the channel's valence edge was 0.68 eV off (root mean square), where 0.5 was allowed and predicting no change gives 0.70. A change of insulator was 0.69 eV off for electrons, against 0.64, and 0.87 for holes, against 0.92. Without silica, both were about twice as far off as predicting no change. Against internal photoemission, the conduction edges of insulators other than silica lay 0.5 eV too low on silicon, on average, and 0.5 eV too high on germanium. Barriers for holes were 0.7 eV too high on average, and Al₂O₃'s and HfO₂'s on silicon 0.9 to 2.3 eV too high. Nine of the alloy channels weren't compared, SiGe among them. The channel's gap, which the barrier for electrons subtracts, is unchecked, as are the density, the permittivity and the bonds.", "properties": {}}, "caveats": ["The potential feels no long-range field, and it sets where the ions near the interface end up, and so the interface's dipole. Melting eight pairs again in r²SCAN moved their mean barriers by up to 0.7 eV, and the standard errors leave that out.", "A stack has a gap if r²SCAN gives it over 0.3 eV at its one k-point. The others are averaged in, and the mean is unsound if they are the majority.", "By our own rule, a cell is partly crystallised if its cations' strongest Bragg peak is over half a perfect crystal's. Glassy ones have 0.15 to 0.4 of it, and some lie between.", "The hybrid's gaps of these glasses can miss those of real films by about 2 eV either way. Silica's is 9.9 eV against a measured 8.9 (Afanas'ev and Stesmans, 2000)."], "this_stack": {"electron_barrier_ev": 1.633, "hole_barrier_ev": 4.08, "r2scan_gap_at_one_k_point_ev": 2.079}, "mean_of_all_stacks": {"electron_barrier_ev": 1.76, "hole_barrier_ev": 3.953, "percent_with_a_gap": 100.0}, "partly_crystallised": false, "strongest_bragg_peak_of_the_cations": 0.153, "mean_atom_of_the_channel_faces": {"bonds_to_insulator_anions": 2.062, "bonds_to_insulator_cations": 0.0, "bonds_along_the_face": 0.0, "share_with_under_four_bonds": 0.0}, "largest_force_left_ev_angstrom": 0.122, "quench_ps": 14.4, "structure_from_learned_potential": {"lattice_angstrom": [[11.115, 0.0, 0.0], [0.0, 11.115, 0.0], [0.0, 0.0, 32.937]], "sites_fractional": [["Ga", 0.9938, 0.9788, 0.4207], ["Ga", 0.2682, 0.2865, 0.4175], ["Ga", 0.9657, 0.4816, 0.423], ["Ga", 0.2882, 0.7565, 0.4244], ["Ga", 0.512, 0.997, 0.4154], ["Ga", 0.7502, 0.2622, 0.4096], ["Ga", 0.4833, 0.4866, 0.433], ["Ga", 0.7663, 0.7683, 0.4241], ["P", 0.1178, 0.3852, 0.3802], ["As", 0.3739, 0.1295, 0.3794], ["P", 0.1337, 0.8665, 0.3827], ["As", 0.3859, 0.6171, 0.3801], ["P", 0.6088, 0.3764, 0.3761], ["As", 0.8827, 0.1205, 0.3788], ["P", 0.6349, 0.872, 0.3785], ["As", 0.8759, 0.6315, 0.3796], ["Ga", 0.0088, 0.2526, 0.3371], ["Ga", 0.2437, 1.0, 0.3388], ["Ga", 0.0098, 0.75, 0.338], ["Ga", 0.2449, 0.5055, 0.3379], ["Ga", 0.5023, 0.2477, 0.3353], ["Ga", 0.7479, 0.0012, 0.3364], ["Ga", 0.507, 0.7473, 0.3376], ["Ga", 0.7413, 0.5003, 0.3382], ["P", 0.125, 0.125, 0.2953], ["As", 0.375, 0.375, 0.2953], ["P", 0.125, 0.625, 0.2953], ["As", 0.375, 0.875, 0.2953], ["P", 0.625, 0.125, 0.2953], ["As", 0.875, 0.375, 0.2953], ["P", 0.625, 0.625, 0.2953], ["As", 0.875, 0.875, 0.2953], ["Ga", 0.0044, 0.0, 0.2531], ["Ga", 0.2456, 0.25, 0.2531], ["Ga", 0.0044, 0.5, 0.2531], ["Ga", 0.2456, 0.75, 0.2531], ["Ga", 0.5044, 0.0, 0.2531], ["Ga", 0.7456, 0.25, 0.2531], ["Ga", 0.5044, 0.5, 0.2531], ["Ga", 0.7456, 0.75, 0.2531], ["P", 0.125, 0.375, 0.2109], ["As", 0.375, 0.125, 0.2109], ["P", 0.125, 0.875, 0.2109], ["As", 0.375, 0.625, 0.2109], ["P", 0.625, 0.375, 0.2109], ["As", 0.875, 0.125, 0.2109], ["P", 0.625, 0.875, 0.2109], ["As", 0.875, 0.625, 0.2109], ["Ga", 0.0044, 0.25, 0.1687], ["Ga", 0.2456, 0.0, 0.1687], ["Ga", 0.0044, 0.75, 0.1687], ["Ga", 0.2456, 0.5, 0.1687], ["Ga", 0.5044, 0.25, 0.1687], ["Ga", 0.7456, 0.0, 0.1687], ["Ga", 0.5044, 0.75, 0.1687], ["Ga", 0.7456, 0.5, 0.1687], ["P", 0.125, 0.125, 0.1266], ["As", 0.375, 0.375, 0.1266], ["P", 0.125, 0.625, 0.1266], ["As", 0.375, 0.875, 0.1266], ["P", 0.625, 0.125, 0.1266], ["As", 0.875, 0.375, 0.1266], ["P", 0.625, 0.625, 0.1266], ["As", 0.875, 0.875, 0.1266], ["Ga", 0.0008, 0.0064, 0.0828], ["Ga", 0.2441, 0.2468, 0.0851], ["Ga", 0.0098, 0.499, 0.084], ["Ga", 0.2416, 0.7517, 0.0845], ["Ga", 0.5086, 0.9982, 0.0842], ["Ga", 0.7494, 0.2426, 0.0833], ["Ga", 0.5074, 0.5002, 0.0847], ["Ga", 0.7484, 0.7446, 0.0824], ["P", 0.1218, 0.3635, 0.0423], ["As", 0.3774, 0.1245, 0.0443], ["P", 0.1255, 0.8818, 0.0427], ["As", 0.3686, 0.6206, 0.0427], ["P", 0.6304, 0.3746, 0.0451], ["As", 0.873, 0.1227, 0.0361], ["P", 0.6219, 0.8719, 0.039], ["As", 0.8895, 0.6265, 0.0417], ["Ga", 0.9766, 0.2796, 0.9935], ["Ga", 0.2523, 0.0014, 0.0016], ["Ga", 0.9948, 0.774, 0.9983], ["Ga", 0.2609, 0.4664, 0.0032], ["Ga", 0.5044, 0.2562, 0.0053], ["Ga", 0.7729, 0.9615, 0.9956], ["Ga", 0.4709, 0.7687, 0.002], ["Ga", 0.7697, 0.4832, 0.0042], ["B", 0.4539, 0.4209, 0.9477], ["O", 0.871, 0.9517, 0.8718], ["O", 0.8451, 0.6139, 0.6949], ["O", 0.5884, 0.9432, 0.5651], ["B", 0.5438, 0.5335, 0.6711], ["O", 0.1234, 0.2525, 0.5427], ["O", 0.2571, 0.4662, 0.5225], ["O", 0.8421, 0.0109, 0.5099], ["B", 0.7842, 0.5246, 0.6733], ["Ta", 0.9252, 0.5229, 0.5267], ["O", 0.8777, 0.3481, 0.8282], ["O", 0.9108, 0.7633, 0.7407], ["O", 0.2495, 0.9909, 0.4636], ["O", 0.9055, 0.0254, 0.6797], ["O", 0.7444, 0.277, 0.882], ["B", 0.97, 0.7303, 0.6355], ["B", 0.3512, 0.6363, 0.6497], ["B", 0.4127, 0.6406, 0.9228], ["B", 0.0806, 0.9606, 0.5546], ["B", 0.5067, 0.3481, 0.7099], ["O", 0.5994, 0.7556, 0.5309], ["B", 0.9754, 0.2596, 0.7165], ["B", 0.8289, 0.6767, 0.7297], ["O", 0.9729, 0.3923, 0.5573], ["O", 0.208, 0.0842, 0.958], ["O", 0.3916, 0.3681, 0.9801], ["B", 0.0207, 0.7707, 0.5394], ["O", 0.2795, 0.9025, 0.9037], ["B", 0.1531, 0.0114, 0.4884], ["O", 0.258, 0.561, 0.6392], ["O", 0.6765, 0.6251, 0.9127], ["B", 0.004, 0.2771, 0.5456], ["O", 0.0443, 0.0256, 0.4711], ["O", 0.2489, 0.9644, 0.8367], ["O", 0.428, 0.1043, 0.5982], ["Ta", 0.0406, 0.7493, 0.7795], ["Ta", 0.3523, 0.6125, 0.5143], ["O", 0.5047, 0.5292, 0.536], ["Ta", 0.919, 0.5128, 0.8327], ["B", 0.3247, 0.8671, 0.6668], ["O", 0.4857, 0.6277, 0.4696], ["O", 0.4298, 0.2753, 0.7314], ["O", 0.8574, 0.436, 0.6585], ["B", 0.217, 0.0265, 0.8022], ["O", 0.6254, 0.4584, 0.4619], ["B", 0.6677, 0.9566, 0.6917], ["O", 0.8792, 0.8596, 0.9745], ["O", 0.1306, 0.1124, 0.8023], ["O", 0.0801, 0.9265, 0.8802], ["O", 0.3571, 0.9363, 0.6339], ["O", 0.2533, 0.696, 0.4732], ["O", 0.642, 0.8246, 0.8714], ["O", 0.7003, 0.993, 0.9426], ["O", 0.7502, 0.8748, 0.6782], ["O", 0.3762, 0.2011, 0.5248], ["B", 0.6244, 0.6375, 0.9494], ["B", 0.1057, 0.2096, 0.7775], ["B", 0.1355, 0.5744, 0.6409], ["O", 0.4115, 0.8805, 0.4425], ["O", 0.5569, 0.2235, 0.8281], ["O", 0.6106, 0.158, 0.5217], ["Ta", 0.594, 0.6332, 0.8616], ["O", 0.5514, 0.9529, 0.6995], ["B", 0.6191, 0.0902, 0.9419], ["O", 0.3265, 0.7465, 0.6655], ["B", 0.9794, 0.4254, 0.6664], ["O", 0.8626, 0.382, 0.9768], ["O", 0.4151, 0.1191, 0.6688], ["O", 0.4121, 0.9587, 0.5101], ["B", 0.6352, 0.8292, 0.5608], ["O", 0.1781, 0.5399, 0.9623], ["O", 0.6657, 0.5328, 0.6639], ["O", 0.0338, 0.1914, 0.7448], ["O", 0.1468, 0.8384, 0.7471], ["O", 0.827, 0.3928, 0.4363], ["B", 0.2949, 0.245, 0.8777], ["O", 0.0227, 0.3583, 0.6985], ["O", 0.4428, 0.6676, 0.8815], ["B", 0.2386, 0.9182, 0.7378], ["O", 0.9484, 0.8409, 0.6513], ["B", 0.3569, 0.941, 0.4744], ["O", 0.5769, 0.4621, 0.8575], ["O", 0.9816, 0.8468, 0.8215], ["O", 0.1447, 0.3236, 0.7861], ["O", 0.9446, 0.8162, 0.5097], ["O", 0.0766, 0.5363, 0.8529], ["O", 0.3508, 0.877, 0.9725], ["O", 0.8511, 0.4672, 0.8853], ["B", 0.8296, 0.1101, 0.6948], ["O", 0.5924, 0.1124, 0.9015], ["O", 0.4045, 0.2664, 0.8945], ["O", 0.2762, 0.9982, 0.7667], ["O", 0.7298, 0.6528, 0.753], ["O", 0.9823, 0.0261, 0.5649], ["O", 0.7072, 0.2568, 0.4666], ["O", 0.9119, 0.2024, 0.5339], ["Ta", 0.6325, 0.5969, 0.5068], ["B", 0.887, 0.9094, 0.4909], ["B", 0.6986, 0.6532, 0.7922], ["O", 0.0824, 0.6856, 0.6421], ["Ta", 0.4854, 0.067, 0.5463], ["O", 0.0582, 0.2376, 0.9484], ["O", 0.6651, 0.0403, 0.8284], ["O", 0.4016, 0.5189, 0.9311], ["B", 0.1555, 0.1745, 0.9369], ["O", 0.863, 0.2211, 0.7053], ["O", 0.2544, 0.4756, 0.8194], ["Ta", 0.5695, 0.3017, 0.8797], ["O", 0.9982, 0.5087, 0.4768], ["O", 0.2867, 0.9265, 0.7008], ["B", 0.2284, 0.3548, 0.815], ["O", 0.1739, 0.6722, 0.808], ["O", 0.8638, 0.8945, 0.4485], ["O", 0.3675, 0.3774, 0.4514], ["O", 0.4919, 0.4666, 0.7018], ["O", 0.7319, 0.6812, 0.4674], ["B", 0.3027, 0.8365, 0.9364], ["O", 0.5838, 0.1421, 0.9757], ["O", 0.6028, 0.2809, 0.694], ["O", 0.9729, 0.5853, 0.7834], ["O", 0.7842, 0.6184, 0.5517], ["O", 0.7714, 0.6177, 0.8257], ["O", 0.4697, 0.5998, 0.6469], ["B", 0.6343, 0.164, 0.481], ["O", 0.1803, 0.2424, 0.4628], ["B", 0.8241, 0.3577, 0.8683], ["O", 0.1991, 0.2005, 0.8978], ["O", 0.727, 0.7975, 0.5876], ["O", 0.7718, 0.4498, 0.5066], ["O", 0.6598, 0.5958, 0.9848], ["O", 0.5092, 0.7007, 0.9501], ["B", 0.9118, 0.0797, 0.5358], ["O", 0.7091, 0.0781, 0.6977], ["B", 0.3978, 0.052, 0.6352], ["O", 0.5946, 0.0832, 0.4534], ["B", 0.9791, 0.9095, 0.8579], ["B", 0.797, 0.6982, 0.5845], ["O", 0.0859, 0.8416, 0.5647], ["O", 0.3351, 0.7118, 0.5543], ["O", 0.2961, 0.7055, 0.9334], ["B", 0.1724, 0.563, 0.8267], ["O", 0.0641, 0.4741, 0.6416], ["O", 0.561, 0.3734, 0.9361], ["Ta", 0.7039, 0.9717, 0.8786], ["Ta", 0.2544, 0.3024, 0.5092], ["B", 0.1831, 0.6547, 0.9523], ["O", 0.0271, 0.65, 0.5434], ["Ta", 0.5264, 0.1366, 0.713], ["B", 0.867, 0.9108, 0.6697], ["O", 0.1037, 0.743, 0.9567], ["O", 0.8891, 0.6722, 0.6104], ["O", 0.2845, 0.2696, 0.8369], ["O", 0.5851, 0.6784, 0.8049], ["B", 0.734, 0.394, 0.4693], ["B", 0.201, 0.9321, 0.8729], ["O", 0.1685, 0.0051, 0.5295], ["O", 0.5658, 0.1012, 0.7685], ["B", 0.5935, 0.1234, 0.8075]]}, "structure_after_r2scan": {"lattice_angstrom": [[11.115, 0.0, 0.0], [0.0, 11.115, 0.0], [0.0, 0.0, 32.937]], "sites_fractional": [["Ga", 0.9937, 0.9785, 0.42], ["Ga", 0.2662, 0.2827, 0.4165], ["Ga", 0.9665, 0.4792, 0.4231], ["Ga", 0.2866, 0.7567, 0.4239], ["Ga", 0.5144, 0.9975, 0.4159], ["Ga", 0.7509, 0.26, 0.4102], ["Ga", 0.4855, 0.4825, 0.4327], ["Ga", 0.7672, 0.7676, 0.4244], ["P", 0.1178, 0.3843, 0.3798], ["As", 0.3753, 0.128, 0.3797], ["P", 0.1333, 0.8653, 0.3825], ["As", 0.3851, 0.6153, 0.3806], ["P", 0.6096, 0.3745, 0.3766], ["As", 0.8825, 0.1204, 0.3789], ["P", 0.6351, 0.871, 0.3788], ["As", 0.8766, 0.6306, 0.3801], ["Ga", 0.0083, 0.2519, 0.3367], ["Ga", 0.2438, 0.9995, 0.3387], ["Ga", 0.0093, 0.7492, 0.3378], ["Ga", 0.245, 0.5054, 0.3376], ["Ga", 0.5019, 0.2469, 0.3353], ["Ga", 0.7473, 0.0006, 0.3364], ["Ga", 0.5059, 0.7464, 0.3377], ["Ga", 0.7416, 0.5004, 0.3383], ["P", 0.125, 0.125, 0.2953], ["As", 0.375, 0.375, 0.2953], ["P", 0.125, 0.625, 0.2953], ["As", 0.375, 0.875, 0.2953], ["P", 0.625, 0.125, 0.2953], ["As", 0.875, 0.375, 0.2953], ["P", 0.625, 0.625, 0.2953], ["As", 0.875, 0.875, 0.2953], ["Ga", 0.0044, 0.0, 0.2531], ["Ga", 0.2456, 0.25, 0.2531], ["Ga", 0.0044, 0.5, 0.2531], ["Ga", 0.2456, 0.75, 0.2531], ["Ga", 0.5044, 0.0, 0.2531], ["Ga", 0.7456, 0.25, 0.2531], ["Ga", 0.5044, 0.5, 0.2531], ["Ga", 0.7456, 0.75, 0.2531], ["P", 0.125, 0.375, 0.2109], ["As", 0.375, 0.125, 0.2109], ["P", 0.125, 0.875, 0.2109], ["As", 0.375, 0.625, 0.2109], ["P", 0.625, 0.375, 0.2109], ["As", 0.875, 0.125, 0.2109], ["P", 0.625, 0.875, 0.2109], ["As", 0.875, 0.625, 0.2109], ["Ga", 0.0044, 0.25, 0.1687], ["Ga", 0.2456, 0.0, 0.1687], ["Ga", 0.0044, 0.75, 0.1687], ["Ga", 0.2456, 0.5, 0.1687], ["Ga", 0.5044, 0.25, 0.1687], ["Ga", 0.7456, 0.0, 0.1687], ["Ga", 0.5044, 0.75, 0.1687], ["Ga", 0.7456, 0.5, 0.1687], ["P", 0.125, 0.125, 0.1266], ["As", 0.375, 0.375, 0.1266], ["P", 0.125, 0.625, 0.1266], ["As", 0.375, 0.875, 0.1266], ["P", 0.625, 0.125, 0.1266], ["As", 0.875, 0.375, 0.1266], ["P", 0.625, 0.625, 0.1266], ["As", 0.875, 0.875, 0.1266], ["Ga", 0.9984, 0.0085, 0.0835], ["Ga", 0.2412, 0.2493, 0.0858], ["Ga", 0.0069, 0.5023, 0.0845], ["Ga", 0.2406, 0.7511, 0.0852], ["Ga", 0.5065, 0.0006, 0.0848], ["Ga", 0.7485, 0.244, 0.0834], ["Ga", 0.505, 0.5031, 0.0853], ["Ga", 0.7466, 0.7459, 0.0825], ["P", 0.1186, 0.3671, 0.0433], ["As", 0.3733, 0.1264, 0.0451], ["P", 0.1209, 0.8798, 0.0448], ["As", 0.3668, 0.6221, 0.0429], ["P", 0.6285, 0.3786, 0.046], ["As", 0.8735, 0.1267, 0.0358], ["P", 0.6202, 0.8761, 0.0396], ["As", 0.8861, 0.6281, 0.0412], ["Ga", 0.9755, 0.2879, 0.994], ["Ga", 0.2446, 0.0017, 0.0052], ["Ga", 0.9891, 0.7792, 0.9992], ["Ga", 0.2564, 0.4706, 0.0037], ["Ga", 0.4994, 0.261, 0.0081], ["Ga", 0.7692, 0.9675, 0.9967], ["Ga", 0.4679, 0.7735, 0.0039], ["Ga", 0.7644, 0.4859, 0.0039], ["B", 0.4497, 0.4266, 0.9495], ["O", 0.859, 0.9576, 0.8713], ["O", 0.8378, 0.6474, 0.6997], ["O", 0.5886, 0.9416, 0.5641], ["B", 0.5318, 0.5587, 0.6818], ["O", 0.1296, 0.2578, 0.5402], ["O", 0.2616, 0.4681, 0.522], ["O", 0.8401, 0.0168, 0.5091], ["B", 0.7734, 0.555, 0.6811], ["Ta", 0.9272, 0.5218, 0.5267], ["O", 0.856, 0.375, 0.8237], ["O", 0.9193, 0.7988, 0.7415], ["O", 0.2472, 0.9905, 0.4629], ["O", 0.8875, 0.042, 0.6726], ["O", 0.7382, 0.2944, 0.88], ["B", 0.9588, 0.7397, 0.6361], ["B", 0.3381, 0.6661, 0.6659], ["B", 0.407, 0.6484, 0.9256], ["B", 0.0775, 0.9637, 0.5544], ["B", 0.4937, 0.3598, 0.7141], ["O", 0.6025, 0.7556, 0.5292], ["B", 0.942, 0.2725, 0.7236], ["B", 0.8282, 0.719, 0.7327], ["O", 0.9778, 0.3938, 0.5582], ["O", 0.1736, 0.0786, 0.9644], ["O", 0.3882, 0.3704, 0.9813], ["B", 0.0163, 0.7752, 0.5398], ["O", 0.2666, 0.9092, 0.9076], ["B", 0.1514, 0.0112, 0.488], ["O", 0.2499, 0.5867, 0.6548], ["O", 0.67, 0.6371, 0.9123], ["B", 0.0111, 0.281, 0.5436], ["O", 0.0418, 0.0233, 0.4711], ["O", 0.2331, 0.9908, 0.8432], ["O", 0.4122, 0.087, 0.5949], ["Ta", 0.0455, 0.7704, 0.7805], ["Ta", 0.355, 0.6145, 0.5147], ["O", 0.5078, 0.5333, 0.5377], ["Ta", 0.906, 0.5358, 0.8306], ["B", 0.323, 0.8925, 0.6795], ["O", 0.4889, 0.6227, 0.4697], ["O", 0.4091, 0.28, 0.7293], ["O", 0.8458, 0.4632, 0.6685], ["B", 0.1929, 0.0561, 0.8107], ["O", 0.6247, 0.4508, 0.4637], ["B", 0.6557, 0.9663, 0.6919], ["O", 0.872, 0.863, 0.9754], ["O", 0.0867, 0.1177, 0.8097], ["O", 0.0659, 0.9422, 0.8857], ["O", 0.3522, 0.9412, 0.6426], ["O", 0.2567, 0.7006, 0.474], ["O", 0.6249, 0.8381, 0.8744], ["O", 0.6969, 0.0053, 0.9429], ["O", 0.7398, 0.8855, 0.6789], ["O", 0.3793, 0.1989, 0.5227], ["B", 0.6194, 0.6457, 0.9496], ["B", 0.0622, 0.2158, 0.7851], ["B", 0.1265, 0.5938, 0.6532], ["O", 0.4097, 0.8801, 0.4411], ["O", 0.543, 0.2329, 0.8294], ["O", 0.6135, 0.1572, 0.5232], ["Ta", 0.5825, 0.6476, 0.8624], ["O", 0.545, 0.9587, 0.7057], ["B", 0.6168, 0.1036, 0.9433], ["O", 0.3071, 0.7731, 0.684], ["B", 0.9648, 0.4476, 0.6795], ["O", 0.8541, 0.3807, 0.9767], ["O", 0.4355, 0.1306, 0.6634], ["O", 0.4097, 0.9539, 0.5088], ["B", 0.636, 0.828, 0.5593], ["O", 0.1695, 0.5462, 0.9642], ["O", 0.6534, 0.5593, 0.6748], ["O", 0.9802, 0.2008, 0.7549], ["O", 0.1549, 0.8746, 0.755], ["O", 0.8268, 0.3918, 0.4367], ["B", 0.2861, 0.2489, 0.8798], ["O", 0.9933, 0.3784, 0.7131], ["O", 0.4321, 0.6732, 0.8836], ["B", 0.2397, 0.9621, 0.7469], ["O", 0.9315, 0.8543, 0.6471], ["B", 0.3542, 0.9391, 0.4729], ["O", 0.5718, 0.4758, 0.8574], ["O", 0.9863, 0.849, 0.8264], ["O", 0.1143, 0.3262, 0.791], ["O", 0.9424, 0.8219, 0.5099], ["O", 0.0659, 0.5496, 0.8504], ["O", 0.3443, 0.8816, 0.9754], ["O", 0.8485, 0.4828, 0.8841], ["B", 0.8118, 0.1244, 0.6888], ["O", 0.5876, 0.1293, 0.9032], ["O", 0.3936, 0.2937, 0.8921], ["O", 0.26, 0.0487, 0.7754], ["O", 0.7277, 0.712, 0.7567], ["O", 0.9805, 0.032, 0.564], ["O", 0.7121, 0.2522, 0.4676], ["O", 0.9181, 0.2079, 0.5312], ["Ta", 0.6358, 0.5928, 0.5067], ["B", 0.8865, 0.9152, 0.4902], ["B", 0.691, 0.6897, 0.7944], ["O", 0.07, 0.7013, 0.6478], ["Ta", 0.4835, 0.0626, 0.5441], ["O", 0.068, 0.2604, 0.9495], ["O", 0.6533, 0.0512, 0.8298], ["O", 0.3974, 0.5275, 0.9352], ["B", 0.151, 0.1762, 0.9412], ["O", 0.8462, 0.2324, 0.7017], ["O", 0.2412, 0.472, 0.8203], ["Ta", 0.5628, 0.3157, 0.8802], ["O", 0.001, 0.5039, 0.4774], ["O", 0.3006, 0.9703, 0.7115], ["B", 0.2063, 0.3535, 0.8175], ["O", 0.1731, 0.673, 0.8041], ["O", 0.8624, 0.896, 0.4483], ["O", 0.3655, 0.374, 0.4516], ["O", 0.4775, 0.4796, 0.7085], ["O", 0.7353, 0.6759, 0.4672], ["B", 0.2937, 0.8417, 0.9398], ["O", 0.5821, 0.1514, 0.9777], ["O", 0.5976, 0.2982, 0.7029], ["O", 0.9614, 0.6111, 0.7822], ["O", 0.7832, 0.6145, 0.5527], ["O", 0.7626, 0.6454, 0.827], ["O", 0.4588, 0.6389, 0.6626], ["B", 0.638, 0.1611, 0.4825], ["O", 0.1793, 0.2394, 0.462], ["B", 0.8138, 0.378, 0.8657], ["O", 0.2109, 0.1859, 0.9037], ["O", 0.7248, 0.7951, 0.5875], ["O", 0.7739, 0.4477, 0.5073], ["O", 0.6557, 0.6006, 0.9843], ["O", 0.5047, 0.7099, 0.9512], ["B", 0.9124, 0.0858, 0.5341], ["O", 0.6914, 0.0916, 0.6918], ["B", 0.3988, 0.0524, 0.6346], ["O", 0.5939, 0.0805, 0.4556], ["B", 0.9714, 0.9186, 0.8613], ["B", 0.7946, 0.6958, 0.5846], ["O", 0.08, 0.845, 0.5659], ["O", 0.3349, 0.7119, 0.5551], ["O", 0.2906, 0.7113, 0.9362], ["B", 0.1635, 0.5661, 0.8244], ["O", 0.061, 0.491, 0.6588], ["O", 0.5569, 0.3815, 0.9366], ["Ta", 0.6936, 0.9825, 0.88], ["Ta", 0.2627, 0.3054, 0.5058], ["B", 0.1764, 0.6607, 0.954], ["O", 0.0216, 0.6542, 0.5435], ["Ta", 0.517, 0.1475, 0.7142], ["B", 0.8519, 0.9246, 0.6656], ["O", 0.0986, 0.7506, 0.9577], ["O", 0.885, 0.6709, 0.6119], ["O", 0.2566, 0.2636, 0.8392], ["O", 0.5746, 0.7009, 0.8063], ["B", 0.736, 0.3899, 0.4701], ["B", 0.1872, 0.9495, 0.879], ["O", 0.1664, 0.0038, 0.5291], ["O", 0.56, 0.1157, 0.7695], ["B", 0.5835, 0.1345, 0.8091]]}, "definitions": "The barrier for holes is the channel's valence edge less the insulator's, and that for electrons is the insulator's conduction edge less the channel's. By our own rule, the glass's valence edge passes over one filled level for every 20 anions, which in oxides usually puts it 0.2 to 0.7 eV under the highest, and with nitrogen can put it further. Its conduction edge passes over up to as many empty levels that are spread over fewer than ten atoms.", "run_times": ["r²SCAN and HSE06 on the channel's crystal in our DFT code (8 atoms): 49 s on 16 vCPUs (AMD EPYC).", "melt, quench and vibrations of the glass with PET-MAD, 6 runs (119 atoms): 3,123 to 4,122 s each on 4 vCPUs (AMD EPYC).", "r²SCAN relaxation of the glass in our DFT code, 6 runs (119 atoms): 272 to 992 s each on 16 vCPUs (AMD EPYC, Intel Xeon).", "levels of the glass in our DFT code, once with HSE06 and twice with dielectric-dependent PBE0, 6 runs (119 atoms): 239 to 774 s each on 16 vCPUs (AMD EPYC, Intel Xeon).", "melt and quench of the insulator on the channel with PET-MAD, 10 runs (246 atoms): 1,328 to 1,884 s each on 16 vCPUs (AMD EPYC).", "r²SCAN relaxation of the stack in our DFT code, 10 runs (246 atoms): 226 to 815 s each on 16 vCPUs (AMD EPYC, Intel Xeon)."]}